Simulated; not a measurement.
{"formula": "RbOH", "space_group": "Cmc2_1", "property": "band gap", "method": {"name": "HSE06, without phonons or spin–orbit coupling, but for the values that name the coupling", "program": "dft"}, "values": {"band_gap_eV": 5.32, "gap_type": "direct", "valence_top_at": "Γ", "conduction_bottom_at": "Γ", "least_direct_gap_eV": 5.32, "band_gap_with_spin_orbit_eV": 5.32}, "structure": {"cell": {"a": 4.121, "b": 10.845, "c": 4.217}, "sites": [["Rb", "4a", 0, 0.1381, 0], ["O", "4a", 0, 0.3995, 0.0232], ["H", "4a", 0, 0.4656, 0.8678]], "relaxed_in": "r²SCAN", "starting_structure": "a calculated one from the Materials Project"}, "ground_state": {"method": "r²SCAN", "program": "dft", "energy_above_hull_meV_per_atom": 0, "band_gap_eV": 4.33, "magnetic_order": "none"}, "notes_on_the_results": {"notes": ["Spin–orbit coupling doesn't change the gap in r²SCAN on this structure, and so is taken not to change HSE06's."], "on_the_method": {"known_error": "In our tests on crystals other than halides to which it gave 4 to 6 eV, HSE06 missed 14 measured band gaps by 0.4 eV on average, nearly always too narrow, and 28 edges of absorption by as much, either way."}}, "run_times": {"this_property": ["HSE06 single point with band energies (6 atoms, 75 k-points, bands at 7 k-points): 8 s on 16 vCPUs (Intel Xeon).", "r²SCAN+SOC single point with band energies (6 atoms, 120 k-points, with a search for the band edges over many further k-points): 10 s on 16 vCPUs (AMD EPYC).", "Together these used 4.8 vCPU-minutes.", "Of these, the runs added for a study of the band edges with spin–orbit coupling (methods run: r²SCAN+SOC) used 2.7 vCPU-minutes.", "A calculation may also rest on runs that weren't added for it."]}}